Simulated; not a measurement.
{"formula": "Cs2TlMg2F7", "space_group": "I4/mmm", "property": "orbital make-up of the electronic states", "method": {"name": "r²SCAN, with Löwdin's projections of the states", "program": "our DFT code", "known_error": "In our tests on 61 crystals, our DFT code and VASP agreed within 0.05 eV on a centre and 1 point on a share nine times in ten, but another choice of orbitals often changes a share by 10 to 60% of itself, and typically moves a centre by 0.1 eV, or by 0.3 for an early metal's d and 0.7 for a metal's p."}, "notes": ["Our DFT code projects the states on free atoms' orbitals, made orthogonal by Löwdin's method, and our own script averages over energy, so counts and shares are approximate.", "A shell's centre is the mean energy of the middle 80% of its filled states, over all its element's atoms, and its marks are the means around their 10% and 90% points. Its count includes its share of the bonds, so a formally empty shell has one too.", "What a shell has below the lowest energy that is counted, as in the 2s bands of N, O and F, is left out, so its count can be short.", "Energies are from the valence-band top, and states are counted down to −12 eV, or −17 for Cs 5p and Tl 6s. A shell may have gaps between its marks, so its centre is a mean and needn't be a level. Weight in a distant band can pull a mark far out, and the centre too.", "The shares of the highest filled and the lowest empty state are means over any states that are degenerate with them. Those within 0.3 eV can differ, since a flatter band nearby can outweigh that state.", "The rest of the states lies in shells that aren't named, such as most elements' outer s, or in no orbital, as between the atoms. Most metals' empty p shells aren't projected on, so their neighbours' counts and shares take in part of that weight.", "The empty d shell of Cs isn't projected on, so the other atoms' shares take in part of that weight.", "These states are calculated without spin–orbit coupling, which would split Cs 5p and Tl 6p.", "The remaining notes are on the crystal's structure and ground state.", "Without spin–orbit coupling, the gap in r²SCAN of a halide of Tl or Pb is typically about 10% too narrow.", "With spin–orbit coupling a gap in r²SCAN is usually too narrow, so it needn't be nearer the real one than the gap without."], "values": {"filled_shells": {"Cs 5p": {"electrons_per_atom": 5.9, "centre_eV": -6.42, "lower_mark_eV": -6.9, "upper_mark_eV": -4.8}, "Tl 6s": {"electrons_per_atom": 1.9, "centre_eV": -1.85, "lower_mark_eV": -4.7, "upper_mark_eV": -0.2}, "Tl 6p": {"electrons_per_atom": 0.5, "centre_eV": -3.42, "lower_mark_eV": -4.6, "upper_mark_eV": -2.3}, "F 2p": {"electrons_per_atom": 5.8, "centre_eV": -2.79, "lower_mark_eV": -4.3, "upper_mark_eV": -1.9}}, "shares_within_0.3_eV_of_the_valence_band_top_percent": {"Tl 6s": 59, "F 2p": 39, "Tl 6p": 1, "the rest": 1}, "shares_within_0.3_eV_of_the_conduction_band_bottom_percent": {"Tl 6p": 70, "F 2p": 8, "Tl 6s": 1, "the rest": 22}, "shares_of_the_highest_filled_state_percent": {"Tl 6s": 59, "F 2p": 40, "the rest": 1}, "shares_of_the_lowest_empty_state_percent": {"Tl 6p": 77, "F 2p": 9, "the rest": 15}}, "structure": {"cell": {"a": 4.135, "c": 22.938}, "sites": [["Cs", "4e", 0, 0, 0.1859], ["Tl", "2a", 0, 0, 0], ["Mg", "4e", 0, 0, 0.4125], ["F", "2b", 0, 0, 0.5], ["F", "4e", 0, 0, 0.3261], ["F", "8g", 0, 0.5, 0.0886]], "relaxed_in": "r²SCAN", "starting_structure": "a calculated one from the Alexandria database"}, "ground_state": {"method": "r²SCAN", "program": "our DFT code", "energy_above_hull_meV_per_atom": 13, "magnetic_order": "none"}, "notes_on_the_results": {"notes": ["The highest energy at which Cs 5p holds most of the states is −5.88 eV, and the next band begins 0.65 eV above that."]}, "run_times": {"this_property": ["Our DFT code, r²SCAN single point with density of states (12 atoms, 6×6×6 k-mesh, 14×14×14 k-mesh for the density of states): 16 s on 16 vCPUs (Intel Xeon)."]}}